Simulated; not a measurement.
{"formula": "SbOF3", "space_group": "P-1", "property": "point defect", "of": {"defect": "F vacancy", "site": ["F", "2i", 0.4011, 0.1293, 0.2699]}, "method": {"name": "HSE06 supercell at one k-point, with the atoms held where r²SCAN+rVV10 left them after a search in PBEsol, and corrected for its size", "program": "VASP 6.6.1, with our DFT code for the band gap and the permittivities, and pydefect 0.10.1 for the correction", "known_error": "Seven anion vacancies' levels were 0.5 eV from measured ones on average."}, "notes": ["VASP then ran HSE06 on three of the defect's structures and on the perfect cell, with the atoms held. Those are the states that were stable in r²SCAN or might become so, and the hybrid hasn't tested any other charge. The valence-band top is the perfect cell's highest level, moved by r²SCAN's step from its k-point to the true top, and the gap of 4.9 eV is HSE06's by our DFT code. These values leave out spin–orbit coupling, which hardly changes the ground state's gap.", "The remaining notes are on the crystal's structure and ground state.", "The gap of a halide in r²SCAN+rVV10 is typically 25 to 35% too narrow, by our tests."], "caution": "Some of these results are doubtful; see the notes after them.", "structure": {"cell": {"a": 5.428, "b": 7.787, "c": 8.277, "alpha": 95.44, "beta": 115.02, "gamma": 100.42}, "sites": [["Sb", "2i", 0.0284, 0.0281, 0.2103], ["Sb", "2i", 0.0877, 0.3159, 0.5736], ["O", "2i", 0.0314, 0.7688, 0.6785], ["O", "2i", 0.1288, 0.8903, 0.3969], ["F", "2i", 0.0641, 0.8587, 0.0159], ["F", "2i", 0.184, 0.4475, 0.8003], ["F", "2i", 0.2336, 0.559, 0.5192], ["F", "2i", 0.3437, 0.1038, 0.9061], ["F", "2i", 0.4011, 0.1293, 0.2699], ["F", "2i", 0.4458, 0.2766, 0.6463]], "relaxed_in": "r²SCAN+rVV10", "starting_structure": "a calculated one from the Alexandria database"}, "values": {"host_band_gap_eV": 4.9, "stable_charges": [1, 0, -1], "transition_levels": [{"charges": "+1/0", "above_valence_band_eV": 3.0, "below_conduction_band_eV": 1.9}, {"charges": "0/-1", "above_valence_band_eV": 3.12, "below_conduction_band_eV": 1.78}]}, "ground_state": {"method": "r²SCAN+rVV10", "program": "our DFT code", "energy_above_hull_meV_per_atom": 33, "magnetic_order": "none"}, "notes_on_the_results": {"notes": ["Charges from +1 to −1 were calculated, in a supercell of 60 atoms whose images lie 9.6 Å apart. There, at one mean-value k-point, away from Γ, VASP relaxed seven defect structures with PBEsol, and then, with r²SCAN+rVV10, the best at each charge that the defect held. A relaxation stops, often at its first step in the second functional, once it is predicted to gain under 4 meV more in the first or 8 meV in the second, and that gain is counted. One that runs out of steps may have up to 50 meV left. The size correction (after Kumagai and Oba) uses a static permittivity of 2.9 to 7.2 by axis. Of three sites it is on the one that is lowest at a charge of +1, by 0.09 and 0.42 eV in PBEsol. Its other charges were started only there, and on another site its levels may differ. Of the six sites that F has, only three were calculated.", "As the Fermi level rises through the gap, the defect's charge goes from +1 to 0, then −1. (+1/0) lies 3.00 eV above the valence-band top and 1.90 eV below the conduction-band bottom. (0/−1) lies 3.12 eV above the valence-band top and 1.78 eV below the conduction-band bottom.", "Counting from the valence-band top, the study from r²SCAN+rVV10's energies, in the same gap, has (+1/0) at 2.99 eV; (0/−1) at 3.21 eV.", "At a charge of +1, its nearest Sb (at first 1.86 Å away) moves about 0.5 Å outwards. At a charge of 0, with one unpaired electron and 57% of the atoms' spin on one Sb and one O, its nearest Sb (at first 1.86 Å away) moves about 0.05 Å inwards. At a charge of −1, its nearest Sb (at first 1.86 Å away) moves about 0.45 Å inwards.", "The charge 0 is stable by only 0.06 eV, which is within this method's error, so it may not be stable at all. HSE06 often makes so wide a gap too narrow, by a few tenths of an eV or, in the widest, by over 2 eV, so levels may lie further from one edge or both than is given, and one just inside the true gap may be missed.", "The remaining notes are on the crystal's structure and ground state.", "The crystal's relaxation moved far from the starting structure.", "Another structure of this formula, one built by analogy with a form of IOF₃, in space group P2_12_12_1, whose strongest bonds, judged by their lengths, form a three-dimensional network, lies 27 meV per atom below the crystal."]}, "run_times": {"this_property": ["Our DFT code, r²SCAN single point (20 atoms, 40 k-points): 17 s on 4 vCPUs (AMD EPYC).", "Our DFT code, r²SCAN single point (20 atoms, 140 k-points): 16 s on 16 vCPUs (AMD EPYC).", "Our DFT code, r²SCAN single point with band energies, 2 runs (20 atoms, 40 k-points): 8 s (bands at 14 k-points) and 24 s (bands at 128 k-points) on 16 vCPUs (AMD EPYC).", "Our DFT code, HSE06 single point with band energies (20 atoms, 18 k-points, bands at 1 k-point): 51 s on 16 vCPUs (AMD EPYC).", "Our DFT code, r²SCAN single point with band energies (20 atoms, 72 k-points, bands at 4 k-points): 8 s on 16 vCPUs (AMD EPYC).", "Our DFT code, r²SCAN DFPT Γ-point phonons, permittivity and Born charges with their ground state (20 atoms, 40 k-points, further k-points of its own for the field's response): 82 s on 16 vCPUs (Intel Xeon).", "pydefect, finite-size charge corrections, 8 runs: 2 to 3 s each on 4 vCPUs (AMD EPYC), summing to 20 s.", "Its runs, timed or not, include those on the perfect crystal, and the semilocal search for the defect's structures."]}}